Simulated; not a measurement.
{"formula": "RbBe4P3", "space_group": "P4/mmm", "property": "relaxed structure and formation energy", "method": {"name": "r²SCAN", "program": "dft", "known_error": "On compounds other than oxides and halides in our tests, it missed measured formation enthalpies by 0.06 eV per atom and volumes by 1.6% on average. Its competing phases and elements may have used any of our builds. Put on one zero, their energies agreed within 0.13 meV per atom in nine of ten, but about one magnetic run in fifty ended in another state."}, "notes": ["A learned potential took the relaxation's first steps, and DFT finished it. No distortion of lower symmetry was looked for, except any that an order of spins or orbitals brings, so the crystal may be unstable against one.", "The hull is built from a list of measured and predicted phases of these elements, in the same method. Most of those were relaxed by a learned potential and then loosely by DFT, which in a few left the potential's cell as it was.", "A label such as P1 counts that element's sites, in the structure's order.", "The formation energy is relative to bcc Rb, hcp Be and black P (measured enthalpies usually start from red P or else from white P, which lies higher).", "Our list of phases has no other structure of this formula, so none was compared.", "The gap in r²SCAN is typically 20 to 30% too narrow, by our tests."], "structure": {"cell": {"a": 3.652, "c": 9.781}, "sites": [["Rb", "1a", 0, 0, 0], ["Be", "4i", 0, 0.5, 0.3564], ["P", "1b", 0, 0, 0.5], ["P", "2h", 0.5, 0.5, 0.239]], "relaxed_in": "r²SCAN", "before_relaxation": {"source": "a calculated one, made by putting other elements into a structure from the Materials Project or the Crystallography Open Database and relaxing it with the learned potential PET-OMat", "space_group": "P4/mmm", "cell": {"a": 3.662, "c": 9.844}, "sites": [["Rb", "1a", 0, 0, 0], ["Be", "4i", 0, 0.5, 0.3576], ["P", "1b", 0, 0, 0.5], ["P", "2h", 0.5, 0.5, 0.2406]]}}, "values": {"formation_energy_eV_per_atom": -0.469, "energy_above_hull_meV_per_atom": 0, "cohesive_energy_eV_per_atom": 3.73, "band_gap_eV": 1.1, "gap_is_direct": false, "least_direct_gap_eV": 1.25, "density_g_per_cm3": 2.73, "volume_Å3_per_atom": 16.3, "magnetic_order": "none", "dimensions_of_bonding": 3, "is_polar": false, "nearest_neighbours_Å": {"Be–P": 2.16, "Rb–P": 3.48}, "neighbours": {"Rb": "8 P at 3.48 Å [distorted RbP₈ cube]", "Be": "4 P (2 at 2.16 and 2 at 2.30 Å) [BeP₄ tetrahedron, angles 105 to 116°]", "P1": "8 Be at 2.30 Å", "P2": "4 Be at 2.16 Å and 4 Rb at 3.48 Å"}, "shortest_distances_of_other_pairs_Å": {"Be–Be": 2.58, "Rb–Rb": 3.65, "Rb–Be": 3.94}, "lowest_mixture_of_other_formulas": [{"formula": "Be3P2", "space_group": "P4_2/nmc", "share_of_atoms": 0.625, "formation_energy_eV_per_atom": -0.331, "structure_is_by_analogy": true}, {"formula": "RbBeP", "space_group": "Pnma", "share_of_atoms": 0.375, "formation_energy_eV_per_atom": -0.587, "structure_is_from": "OQMD"}], "energy_above_that_mixture_meV_per_atom": -42}, "notes_on_the_results": {"notes": ["Through its 4 P, Be shares edges with 5 Be, and corners with 10 Be (Be–P–Be 105 to 180°). That count leaves out Rb.", "The relaxed crystal is itself among the listed phases, one built by analogy with a form of RbZn₄P₃.", "No moments survive from a start with parallel spins.", "The band gap is indirect, from Γ to M. The least direct gap lies at Γ."]}, "run_times": {"relaxation_and_ground_state": ["r²SCAN single point, 2 runs (8 atoms): 6 s (100 k-points, spin-polarised) and 8 s (294 k-points) on 4 vCPUs.", "r²SCAN relaxation (8 atoms, 100 k-points, 5 steps): 6 s on 4 vCPUs (Intel Xeon).", "r²SCAN single point with band energies, 2 runs (8 atoms, 100 k-points): 6 s (bands at 6 k-points) and 7 s (bands at 64 k-points) on 4 vCPUs (Intel Xeon).", "Together these used 2.2 vCPU-minutes."]}}